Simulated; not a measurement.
{"formula": "C", "space_group": "Fd-3m", "property": "point defect", "of": {"defect": "Bi on C's site"}, "method": {"name": "r²SCAN supercell at one k-point, searched from several starting structures in PBEsol, relaxed in VASP, given its energies by single points in our DFT code, corrected for its size, and set against HSE06's band edges, with VASP's changes of energy in a larger supercell of 280 atoms", "program": "VASP 6.6.1 for the supercells' structures, with our DFT code for their energies, our DFT code for the band edges and the permittivity, and pydefect 0.10.1 for the correction", "known_error": "This sort of defect wasn't checked systematically, but donors' levels deeper than 0.1 eV were 0.4 eV from measured ones on average, and anion vacancies' 0.6 eV; formation energies were 0.5 eV off for Schottky and Frenkel pairs, nearly all in halides, and a like calculation of neutral oxygen vacancies was 0.8 eV off; those tests had no larger supercell. All those tests but the oxygen vacancies' had VASP's energies for the supercells, and not our DFT code's. The cells weren't relaxed again in our DFT code, which would usually change the energies only slightly. A capture's relaxation and emission peak are more sensitive to that."}, "notes": ["Charges from +1 to −1 were calculated, in a supercell of 128 atoms whose images lie 10.1 Å apart. There, at one mean-value k-point, away from Γ, VASP relaxed nine defect structures with PBEsol, and then, with r²SCAN, the best at each charge that the defect held. A relaxation stops, often at its first step in the second functional, once it is predicted to gain under 4 meV more in the first or 8 meV in the second, and that gain is counted. One that runs out of steps may have up to 50 meV left. The size correction (after Kumagai and Oba) uses a static permittivity of 5.8.", "Spin–orbit coupling is left out, and could move a level in the 6p shell of Bi by half an eV or more, though hardly one in its 6s shell.", "The remaining notes are on the crystal's structure and ground state.", "A real form can lie above another if it is made at high pressure or temperature. DFT can also misrank two forms, as r²SCAN puts rutile above anatase, and hcp Co above bcc.", "The gap in r²SCAN is typically 20 to 30% too narrow, by our tests."], "caution": "Some of these results are doubtful; see the notes after them.", "structure": {"origin_choice": 2, "cell": {"a": 3.56}, "sites": [["C", "8a", 0.125, 0.125, 0.125]], "relaxed_in": "r²SCAN", "starting_structure": "a measured one from the Crystallography Open Database"}, "values": {"host_band_gap_eV": 5.3, "stable_charges": [1, 0, -1], "transition_levels": [{"charges": "+1/0", "above_valence_band_eV": 4.45, "below_conduction_band_eV": 0.86}, {"charges": "0/-1", "above_valence_band_eV": 5.22, "below_conduction_band_eV": 0.08}], "formation_energy_with_fermi_level_at_valence_band_top_eV": {"+1": 16.22, "0": 20.67, "-1": 25.89}, "formation_energy_with_fermi_level_in_mid_gap_eV": 18.88, "growth_for_these_energies": {"favours_the_defect": "most", "chemical_potentials_from_elements_at_0_K_eV": {"Bi": 0.0, "C": 0.0}, "in_equilibrium_with": ["the phases into which the crystal would decompose, in its place", "elemental Bi", "elemental C"]}, "unpaired_electrons": {"+1": 0, "0": 1, "-1": 0}, "capture_of_a_carrier": {"charge_before": 0, "captures": "hole", "zero_phonon_line_eV": 4.45, "relaxation_energy_eV": null, "mean_phonon_energy_meV": null, "huang_rhys_factor": null, "classical_barrier_to_nonradiative_capture_eV": null, "emission_peak_if_radiative_eV": null, "emission_width_at_300_K_eV": null}}, "ground_state": {"method": "r²SCAN", "program": "our DFT code", "energy_above_hull_meV_per_atom": 113, "magnetic_order": "none"}, "notes_on_the_results": {"notes": ["Aligned by the mean electrostatic potential, HSE06's valence-band top lies 0.60 eV below r²SCAN's, and its conduction-band bottom 0.38 eV above r²SCAN's, whose gap is 4.32 eV with the supercell's settings. Unless it is said below, a deep level stays put while those edges move, so its depth changes by that edge's shift.", "The formation energies and levels are from single points in our DFT code with r²SCAN, at the same k-point, on the structures that VASP relaxed: the perfect cell's and the defect's at charges of +1, 0 and −1. The elements' energies are our DFT code's too, as the chemical potentials are. The structures, the spins, the orbitals that decide which states count, the changes in the larger supercell and the relaxation that follows a capture are VASP's. So are r²SCAN's own gap and band edges above.", "With r²SCAN, VASP also relaxed the states that are stable or nearly so in a larger supercell, of 280 atoms whose images lie 12.8 Å apart, and corrected them likewise. That changed their energies by −0.53 eV at +1, −0.70 eV at 0 and −0.92 eV at −1. The results include those changes, while the structures, the relaxation that follows a capture and any other state's energy are the first cell's. Counting from the valence-band top, the first cell alone gave (+1/0) at 4.62 eV. A still larger cell might move (+1/0), (0/−1) and the formation energy by up to as much again, either way.", "At a charge of +1, it has 4 C at 1.92 Å, where C had 4 C at 1.54 Å. At a charge of 0, with one unpaired electron and 76% of the atoms' spin on four C and one Bi, it has 4 C at 1.95 Å, where C had 4 C at 1.54 Å. At a charge of −1, it has 4 C at 1.99 Å, where C had 4 C at 1.54 Å.", "These energies put the crystal 113 meV per atom above its competing phases of other formulas, so it is taken as level with them, which narrows the chemical potentials' range or fixes them.", "At a charge of 0 the defect can capture a hole from the valence-band top, which frees 4.45 eV. The energy that the atoms then give to phonons is too sensitive to the small forces that were left on the initial structure, so it isn't given, and nor is what follows from it. Any error in HSE06's gap passes into these energies.", "No growth is in equilibrium with so unstable a crystal. Its own atoms' chemical potentials are on average 0.11 eV higher than those that are used, and one element's may be many times that, which would shift the formation energies, but not the levels. The supercell's shape and volume were held, and the strain around this Bi reaches its images, so the formation energies may be too high or too low.", "The level (0/−1) lies inside r²SCAN's own conduction band, and would leave the gap if it moved with that edge to HSE06's. The level (0/−1) lies so near the conduction-band bottom that the charge −1 may not be stable. At a charge of +1, 0 and −1 the larger supercell changed the energy by far more than is usual, so the two cells may have relaxed to different structures, and the energies and levels there are less sure. Only the nearest neighbours are listed, so longer bonds may be left out. HSE06 often makes so wide a gap too narrow, by a few tenths of an eV or, in the widest, by over 2 eV, so levels may lie further from one edge or both than is given, and one just inside the true gap may be missed. The edges' error also passes into the formation energies of charged states, and of those with a shallow or localised carrier.", "The functionals r²SCAN and HSE06 agree that this defect can turn positive (a donor level), but not on whether it can also turn negative (an acceptor level): in r²SCAN it is stable at a charge of +1, 0 and −1; in HSE06 at +1 and 0. A level counts here however deep it is, and needn't dope the crystal. The one level that can be compared is (+1/0): r²SCAN and HSE06 put it 84% and 86% of the way up their gaps, and differ by 2% of the gap. These results aren't independent: the hybrid starts from r²SCAN's structures and spins and tries no other charge, and r²SCAN takes HSE06's band edges. The defect wasn't calculated in DD-RSH-CAM. The programs differ too, since r²SCAN's energies are our DFT code's and a hybrid's are VASP's, which can account for part of any disagreement. In r²SCAN, the two programs put this defect's levels up to 0.06 eV apart, or 1.2% of the gap.", "The remaining notes are on the crystal's structure and ground state.", "Another structure of this formula, a measured one (COD 1200018) in space group R-3m, whose strongest bonds, judged by their lengths, form layers, lies 113 meV per atom below the crystal."]}, "run_times": {"this_property": ["Our DFT code, r²SCAN single point, 5 runs: from 3 s (2 atoms, 9×9×9 k-mesh) to 44 s (128 atoms, 1 k-point, spin-polarised) on 4 vCPUs, summing to 1.7 min.", "Our DFT code, HSE06 single point with band energies (2 atoms, 432 k-points, bands at 2 k-points): 3 s on 16 vCPUs (Intel Xeon).", "Our DFT code, r²SCAN single point with band energies (2 atoms, 12×12×12 k-mesh, bands at 4 k-points): 2 s on 4 vCPUs (AMD EPYC).", "Our DFT code, r²SCAN DFPT Γ-point phonons, permittivity and Born charges with their ground state (2 atoms, 9×9×9 k-mesh, further k-points of its own for the field's response): 4 s on 4 vCPUs (AMD EPYC).", "pydefect, finite-size charge corrections, 13 runs: 2 s each on 4 vCPUs (AMD EPYC), summing to 26 s.", "Its runs, timed or not, include those on the perfect crystal, and any on an element, but not those behind its hull of competing phases."]}}